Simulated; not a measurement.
{"formula": "Mg2Au5Zn", "space_group": "Pbam", "property": "optical response and colour of a metal", "method": {"name": "r²SCAN", "program": "dft", "known_error": "In our tests on 21 metals, its reflectance near 633 nm missed the measured one by 4 percentage points in the median, but by 19 to 28 in copper, TiN and AuAl₂, and in an earlier test by 38 in VN."}, "notes": ["The spectrum is that of independent particles, without local fields or spin–orbit coupling. The free electrons' damping isn't calculated, but taken as 0.1 eV. The transitions between bands are smeared by 0.1 eV, and their lifetimes, which would smooth peaks and dips, are left out.", "A reflectance is a flat surface's at normal incidence, and the colour is that of its mirror reflection in daylight. They and ε are means over polarisations. The film is free-standing and has that mean ε, and the sunlight is AM1.5G. The sphere is far smaller than the wavelength, and a value for a range is a mean over photon energy.", "r²SCAN puts the filled d bands of Au too high, so any transitions from them begin too low, in a true metal by some tenths of an eV.", "The lowest plasmon is taken as the first energy at which ε₁ rises through zero with an ε₂ under 2, or under 5 if that zero is sharp."], "structure": {"cell": {"a": 5.653, "b": 11.246, "c": 4.259}, "sites": [["Mg", "4g", 0.192, 0.1392, 0], ["Au", "2b", 0, 0, 0.5], ["Au", "4g", 0.1934, 0.3954, 0], ["Au", "4h", 0.0508, 0.7423, 0.5], ["Zn", "2d", 0, 0.5, 0.5]], "relaxed_in": "r²SCAN", "starting_structure": "a calculated one from the Alexandria database"}, "values": {"unscreened_plasma_energy_of_free_electrons_eV": 7.24, "least_unscreened_plasma_energy_over_polarisations_eV": 7.04, "polarisation_of_plasmon_and_onset": "none, as they are those of the mean ε", "lowest_plasmon_eV": null, "interband_onset_eV": null, "reflectance_percent": {"450 nm": 74, "550 nm": 76, "633 nm": 79, "650 nm": 80}, "permittivity_at_633_nm": {"ε1": -19, "ε2": 13}, "interband_ε2": {"0.5 eV": 124, "0.75 eV": 46, "1 eV": 26, "1.25 eV": 20, "1.5 eV": 16, "2 eV": 12, "3 eV": 5.3, "5 eV": 3.8}, "plasmonic_quality_−ε1/ε2_at_633_nm": 1.5, "colour_CIELAB": {"L*": 90, "a*": 0, "b*": 2, "C*": 2}, "sunlight_absorbed_by_an_opaque_piece_percent": 18, "daylight_through_a_10_nm_film_percent": 28, "width_of_hyperbolic_range_eV": 0.0, "absorption_of_a_small_sphere_in_water_um2_per_um3": {"400 to 700 nm": 18, "700 to 1350 nm": 2.1}, "mean_interband_ε2_from_800_to_2500_nm": 37}, "ground_state": {"method": "r²SCAN", "program": "dft", "energy_above_hull_meV_per_atom": 5, "magnetic_order": "none"}, "notes_on_the_results": {"notes": ["The free electrons' plasma energy is 7.24 eV (7.0 along a, 7.2 along b and 7.5 along c). The mean ε₁ first rises through zero at 7.68 eV, but with an ε₂ of 2.7 that is too damped to count as a plasmon. With such a loss a zero counts only if its width is under a fifth of its energy, and this one's width is more than that energy. The mean ε has no plasmon up to 22 eV.", "The mean ε₂ of the transitions between bands is already over 1 at 0.3 eV, the lowest energy that is looked at, so no onset is given.", "At 633 nm, depending on the polarisation, it reflects 78% along a, 79% along b and 80% along c, a contrast of 3 points by the unrounded values.", "The absorption of a small sphere of it in water has no strong, clear peak between 0.5 and 5 eV, but rises to 105 μm² per μm³ by 5 eV. The sphere's plasmon needs ε₁ near −3.5 and a small ε₂.", "From 7.57 eV to 7.89 eV, ε₁ is negative for one polarisation and positive for another. But to count as hyperbolic it has to be larger in size than ε₂ in both, and no such range is 0.05 eV wide. Within that stretch it comes nearest at 7.70 eV, where ε is −0.08 + 2.7i along a, 0.02 + 2.7i along b and 0.08 + 2.7i along c."]}, "run_times": {"this_property": ["r²SCAN single point with independent-particle optics (16 atoms, 216 k-points, 211 bands, k·p interpolation between the k-points): 3.9 min on 4 vCPUs (AMD EPYC)."]}}